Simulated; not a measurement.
{"formula": "Fr2TlAlH6", "space_group": "Fm-3m", "property": "spin–orbit splittings at the band edges", "method": {"name": "r²SCAN with spin–orbit coupling", "program": "dft", "known_error": "In our tests on 11 semiconductors with no atom heavier than tellurium, r²SCAN's split-off energies were typically 5% under the measured ones (in Carrier and Wei, arXiv:cond-mat/0403409), while its gaps are usually too narrow, and its spin splittings have had only one test against measurement (Sakano et al., arXiv:1205.3005)."}, "notes": ["The bands, and so the gap, were made self-consistent with spin–orbit coupling, with no atom moved.", "The crystal has an inversion, which with time reversal keeps every level twofold, so no band's spins are split.", "The remaining notes are on the crystal's structure and ground state.", "Nearly all the compounds of Fr from which the hull is built are copies of like elements' compounds, so a missing competing phase is likelier than usual.", "The gap in r²SCAN is typically 20 to 30% too narrow, by our tests.", "With spin–orbit coupling a gap in r²SCAN is usually too narrow, so it needn't be nearer the real one than the gap without."], "structure": {"cell": {"a": 8.953}, "sites": [["Fr", "8c", 0.25, 0.25, 0.25], ["Tl", "4a", 0, 0, 0], ["Al", "4b", 0.5, 0.5, 0.5], ["H", "24e", 0.3006, 0, 0]], "relaxed_in": "r²SCAN", "starting_structure": "a guess, made by putting other elements into another crystal's structure, with its cell estimated from like compounds, by learned potentials and a fit to DFT's volumes"}, "values": {"r²SCAN_gap_without_the_coupling_eV": 1.46, "r²SCAN_gap_with_the_coupling_eV": 1.34, "valence_top_at": "X", "conduction_bottom_at": "L", "valence_spin_splitting_meV": 0, "valence_spin_splitting_coefficient_α_eV_Å": 0, "conduction_spin_splitting_meV": 0, "conduction_spin_splitting_coefficient_α_eV_Å": 0}, "ground_state": {"method": "r²SCAN", "program": "dft", "energy_above_hull_meV_per_atom": 70, "magnetic_order": "none"}, "notes_on_the_results": {"notes": ["Without the coupling, neither edge is a threefold level that lies clear of the other bands, so no split-off energy is given."]}, "run_times": {"this_property": ["r²SCAN+SOC single point with band energies (10 atoms, 4×4×4 k-mesh, with a search for the band edges over many further k-points): 22 s on 16 vCPUs (Intel Xeon)."]}}